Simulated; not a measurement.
{"formula": "Ca3Rh8B6", "space_group": "Fmmm", "property": "relaxed structure and formation energy", "method": {"name": "r²SCAN", "program": "dft", "known_error": "On alloys and other crystals with few anions or none in our tests, it missed measured formation enthalpies by 0.05 eV per atom and volumes by 1.5% on average."}, "notes": ["A learned potential took the relaxation's first steps, and DFT finished it. No distortion of lower symmetry was looked for, except any that an order of spins or orbitals brings, so the crystal may be unstable against one.", "The hull is built from a list of measured and predicted phases of these elements, in the same method. Most of those were relaxed by a learned potential and then loosely by DFT, which in a few left the potential's cell as it was.", "In our tests the cohesive energies of 22 transition metals missed by 0.4 eV per atom on average, and a compound carries its elements' errors in proportion.", "The states at the Fermi level are averaged over about 0.1 eV.", "A label such as Ca1 counts that element's sites, in the structure's order.", "The formation energy is relative to fcc Ca, fcc Rh and α-rhombohedral B.", "Our list of phases has no other structure of this formula, so none was compared."], "values": {"formation_energy_eV_per_atom": -0.698, "energy_above_hull_meV_per_atom": 0, "cohesive_energy_eV_per_atom": 5.81, "band_gap_eV": 0.0, "states_at_fermi_level_per_eV_per_atom": 0.27, "unenhanced_sommerfeld_coefficient_mJ_per_K2_per_mol_of_atoms": 0.63, "density_g_per_cm3": 7.36, "volume_Å3_per_atom": 13.38, "magnetic_order": "none", "dimensions_of_bonding": 3, "is_polar": false, "nearest_neighbours_Å": {"Rh–B": 2.11, "Ca–B": 2.94, "Ca–Ca": 3.1}, "neighbours": {"Ca1": "2 Ca at 3.10 Å, 12 Rh (4 at 3.12 and 8 at 3.14 Å) and 6 B (4 at 3.19 and 2 at 3.24 Å)", "Ca2": "8 B (2 at 2.94, 4 at 3.17 and 2 at 3.31 Å), 10 Rh (4 at 3.02, 2 at 3.19 and 4 at 3.25 Å) and 3 Ca (1 at 3.10 and 2 at 3.59 Å)", "Rh1": "4 B at 2.11 Å, 4 Rh (2 at 2.75 and 2 at 2.81 Å) and 4 Ca at 3.02 Å", "Rh2": "4 B (2 at 2.12 and 2 at 2.19 Å), 5 Rh (4 at 2.79 and 1 at 2.94 Å) and 4 Ca (2 at 3.12 and 2 at 3.19 Å)", "Rh3": "4 B (2 at 2.15 and 2 at 2.19 Å), 6 Rh at 2.75 to 2.89 Å and 4 Ca (2 at 3.14 and 2 at 3.25 Å)", "B1": "6 Rh (4 at 2.15 and 2 at 2.19 Å) and 3 Ca (2 at 3.19 and 1 at 3.24 Å)", "B2": "5 Rh (2 at 2.11, 1 at 2.12 and 2 at 2.19 Å) and 3 Ca (1 at 2.94 and 2 at 3.17 Å)"}, "lowest_mixture_of_other_formulas": [{"formula": "Ca7Rh20B14", "space_group": "Fmmm", "share_of_atoms": 0.804, "formation_energy_eV_per_atom": -0.693, "structure_is_from": "the Materials Project"}, {"formula": "CaRh2B2", "space_group": "Fddd", "share_of_atoms": 0.196, "formation_energy_eV_per_atom": -0.696, "structure_is_from": "the Materials Project"}], "energy_above_that_mixture_meV_per_atom": -4}, "measured": ["Measured at an unlisted temperature: a = 5.500 Å, b = 9.698 Å and c = 17.047 Å (Jung, Journal of the Less Common Metals, 1984; COD 1511571). The relaxed volume is 0.1% larger. In the measured cell, the relaxed fractional coordinates put every atom within 0.01 Å of its measured place.", "The measured superconducting critical temperature is 4 K (quoted by Lei and Hosono, arXiv:1309.5776, 2013).", "Measured: volume 13.37 Å³/atom (diffraction)."], "structure": {"cell": {"a": 5.499, "b": 9.726, "c": 17.01}, "sites": [["Ca", "4a", 0, 0, 0], ["Ca", "8i", 0, 0, 0.1821], ["Rh", "8f", 0.25, 0.25, 0.25], ["Rh", "8i", 0, 0, 0.4135], ["Rh", "16j", 0.25, 0.25, 0.0848], ["B", "8h", 0, 0.3335, 0], ["B", "16m", 0, 0.1601, 0.3288]], "relaxed_in": "r²SCAN", "before_relaxation": {"source": "a measured one from the Crystallography Open Database", "space_group": "Fmmm", "cell": {"a": 5.5, "b": 9.698, "c": 17.047}, "sites": [["Ca", "4a", 0, 0, 0], ["Ca", "8i", 0, 0, 0.1818], ["Rh", "8f", 0.25, 0.25, 0.25], ["Rh", "8i", 0, 0, 0.4138], ["Rh", "16j", 0.25, 0.25, 0.0849], ["B", "8h", 0, 0.334, 0], ["B", "16m", 0, 0.161, 0.3287]]}}, "notes_on_the_results": {"notes": ["The relaxed crystal is itself among the listed phases, one from the Materials Project, and the Materials Project or the COD lists a sample in its space group.", "No lower state came from starting with parallel spins.", "Its electrons could fill whole bands, but these overlap the next by at least 0.81 eV."]}, "run_times": {"relaxation_and_ground_state": ["r²SCAN single point, 2 runs (17 atoms): 13 s (160 k-points, light settings) and 36 s (48 k-points, spin-polarised) on 4 vCPUs (AMD EPYC).", "r²SCAN single point, 3 runs (17 atoms): from 11 s (405 k-points) to 44 s (160 k-points, spin-polarised, light settings) on 16 vCPUs, summing to 70 s.", "r²SCAN relaxation (17 atoms, 192 k-points, 7 steps): 54 s on 16 vCPUs (AMD EPYC).", "r²SCAN single point with band energies (17 atoms, 192 k-points, bands at 200 k-points): 19 s on 16 vCPUs (AMD EPYC).", "Together these used 41 vCPU-minutes."]}}